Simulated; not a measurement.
{"formula": "AgCuIn2S4", "space_group": "I-4", "property": "electronic permittivity and Born charges", "method": {"name": "HSE06 perturbation theory, with the ions held, on the structure from r²SCAN", "program": "dft", "known_error": "In our tests of HSE06 on 19 crystals without moments, the electronic permittivity was typically 2% from the measured one, and at worst 35% too low."}, "notes": ["The structure's stability wasn't tested in HSE06.", "The remaining notes are on the crystal's structure and ground state.", "r²SCAN puts Cu's and Ag's filled d levels too high, so such a compound's gap is typically 0.6 to 1.1 eV too narrow, and can close."], "caution": "Some of these results are doubtful; see the notes after them.", "structure": {"cell": {"a": 5.67, "c": 11.361}, "sites": [["Ag", "2a", 0, 0, 0], ["Cu", "2c", 0, 0.5, 0.25], ["In", "2b", 0, 0, 0.5], ["In", "2d", 0, 0.5, 0.75], ["S", "8g", 0.2318, 0.2588, 0.3668]], "relaxed_in": "r²SCAN", "starting_structure": "a calculated one from the Materials Project"}, "values": {"electronic_permittivity": null, "refractive_index": null, "principal_refractive_indices": null, "birefringence": null, "reflectance_below_the_gap": null, "electronic_polarisability_Å3_per_formula_unit": null, "electronic_permittivity_tensor": null, "born_charges_e": null}, "ground_state": {"method": "r²SCAN", "program": "dft", "energy_above_hull_meV_per_atom": 6, "magnetic_order": "none"}, "notes_on_the_results": {"notes": ["The numbers that follow are only as calculated, and are too unsure to count as results. The response to a field didn't converge with the k-points of our usual mesh, and no finer one was run.", "Electronic permittivity ε∞, with the ions held: 6.32 in the plane of a and b and 6.28 along c, with a mean of 6.31. Well below the gap and above the vibrations, the mean gives a refractive index of 2.511, and the birefringence is 0.007, with the lower index for a field along c.", "Born charges in e, as means over directions: Ag +1.08, Cu +0.92, In1 +2.90 (principal values +2.71, +2.71 and +3.27), In2 +2.91, S −1.95 (principal values −2.68, −1.76 and −1.41).", "Where the gap without exact exchange is narrow or closed, as it is here, HSE06's electronic permittivity can be far off."]}, "run_times": {"this_property": ["HSE06 single point (8 atoms, 4×4×4 k-mesh): 35 s on 16 vCPUs (AMD EPYC).", "HSE06 DFPT permittivity and Born charges with their ground state (8 atoms, 4×4×4 k-mesh): 5.5 min on 16 vCPUs (AMD EPYC).", "Together these used 97 vCPU-minutes."]}}